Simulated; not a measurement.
{"formula": "BaCoPuO6", "space_group": "P-31c", "property": "effective masses", "method": {"name": "r²SCAN+U without spin–orbit coupling or phonons, as the bare bands' conductivity masses, averaged over each edge's carriers at 300 K", "program": "The DFT code and BoltzTraP2 26.3.1", "known_error": "We have no test on magnets or on bands as narrow as its electrons', whose masses depend strongly on the functional and the U, and whose real carriers often hop as small polarons."}, "notes": ["A carrier's mass is the harmonic mean over directions.", "The distance to the next band is the least at one k-point, among the states within 0.1 eV of the edge.", "A density-of-states mass is that of one band with both spins which would hold as many carriers.", "The moments are held in their order, which a real crystal may have lost at 300 K. Another order, even of nearly the same energy, can halve or double a heavy mass.", "These masses can depend strongly on the U, and with the same U two codes differed by a quarter in one of our tests. Real carriers in such a crystal may hop as small polarons, which are left out.", "In reality an actinide's 5f bands are much changed by spin–orbit coupling and by correlation, which are left out, so the figures for any edge that is made of them are only a rough guide.", "The remaining notes are on the crystal's structure and ground state.", "A partly filled 5f shell has several states in r²SCAN, and a calculation can end in one that is up to 0.1 eV per atom above the lowest, with another gap and another ranking of the magnetic orders.", "r²SCAN puts the filled 5f levels of plutonium too high and the empty ones too low, so the real gap may be much wider than r²SCAN's, as it was by 1.5 to 2 eV in our tests of three dioxides.", "With spin–orbit coupling a gap in r²SCAN+U is usually too narrow, so it needn't be nearer the real one than the gap without.", "r²SCAN+U can choose the wrong magnetic order, or give one to a crystal that really has none."], "caution": "Some of these results are doubtful; see the notes after them.", "values": {"electron_mass_mₑ": 9.9, "electron_masses_by_direction_mₑ": {"in the ab plane": 7.3, "along c": 34}, "electron_density_of_states_mass_mₑ": 13, "effective_density_of_conduction_states_at_300_K_per_cm3": 1.2e+21, "conduction_bottom_at": "M", "distance_to_the_next_conduction_band_of_its_spin_eV": 0.0, "distance_to_the_conduction_bottom_of_the_other_spin_eV": 0.18, "hole_mass_mₑ": 2.4, "hole_masses_by_direction_mₑ": {"in the ab plane": 2.7, "along c": 1.9}, "hole_density_of_states_mass_mₑ": 3.2, "effective_density_of_valence_states_at_300_K_per_cm3": 1.4e+20, "valence_top_at": "Γ", "distance_to_the_next_valence_band_of_its_spin_eV": 0.0, "distance_to_the_valence_top_of_the_other_spin_eV": 0.02}, "structure": {"cell": {"a": 5.14, "c": 11.853}, "sites": [["Ba", "2b", 0, 0, 0], ["Co", "2c", "1/3", "2/3", 0.25], ["Pu", "2d", "2/3", "1/3", 0.25], ["O", "12i", 0.0121, 0.376, 0.1575]], "relaxed_in": "r²SCAN+U (U = 2.3 eV on Co)", "starting_structure": "a calculated one from the Alexandria database"}, "ground_state": {"method": "r²SCAN+U", "program": "dft", "energy_above_hull_meV_per_atom": 91, "magnetic_order": "ferromagnetic", "kind_of_order_is_decided_in_this_method": false}, "notes_on_the_results": {"notes": ["Two bands of one spin meet at the valence top, to within 5 meV.", "The gap of these bands, 1.38 eV, is well under HSE06's, 2.49, so their edges may be other states than the real ones, or have other shapes.", "The remaining notes are on the crystal's structure and ground state.", "The ground state's moments on plutonium are the spins alone, without the orbital moments that spin–orbit coupling brings. The real moments on plutonium, and their order, may be quite different, or they may vanish.", "The magnetic order is undecided, since the lowest states are too close to rank with confidence."]}, "run_times": {"this_property": ["r²SCAN+U single point with band energies, 5 runs (18 atoms, 256 k-points, spin-polarised): from 5.0 min (bands at 35 k-points) to 8.0 min (bands at 320 k-points) on 16 vCPUs (Intel Xeon), summing to 33 min.", "BoltzTraP2, band interpolation and Boltzmann transport (18 atoms, 21 bands, 267 irreducible k-points): 11 s on 4 vCPUs (Intel Xeon).", "Together these used 8.8 vCPU-hours."]}}